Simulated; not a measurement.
{"formula": "CuSeS", "space_group": "Pmn2_1", "property": "plasma frequency and Fermi velocity", "method": {"name": "r²SCAN", "program": "The DFT code and BoltzTraP2 26.3.1", "known_error": "In our tests on 28 metals, its plasma frequencies missed the measured ones by 13% in the median and were mostly too high, most of all in the magnets Fe and FeSn, at 1.7 and 2.6 times the measured."}, "notes": ["BoltzTraP2 interpolated the bands from 315 irreducible k-points. The sums over the Fermi surface are at 300 K, without spin–orbit coupling. The plasma frequency is Drude's, unscreened. All electrons are taken to have one mean free path λ, which isn't calculated. Correlations that make electrons heavier are left out."], "structure": {"cell": {"a": 3.662, "b": 6.047, "c": 4.862}, "sites": [["Cu", "2a", 0, 0.2276, 0], ["Se", "2a", 0, 0.6411, 0.1686], ["S", "2a", 0, 0.8604, 0.8099]], "relaxed_in": "r²SCAN", "starting_structure": "a calculated one from the Open Quantum Materials Database"}, "values": {"plasma_frequency_eV": 4.79, "rms_fermi_velocity_1e5_m_per_s": 5.94, "resistivity_times_mean_free_path_1e-16_ohm_m2": 13.1, "lowest_plasma_frequency_eV": 3.99, "highest_plasma_frequency_eV": 5.49, "resistivity_times_mean_free_path_along_best_axis_1e-16_ohm_m2": 10.3, "resistivity_times_mean_free_path_along_worst_axis_1e-16_ohm_m2": 17.4}, "ground_state": {"method": "r²SCAN", "program": "dft", "energy_above_hull_meV_per_atom": 49, "magnetic_order": "none"}, "notes_on_the_results": {"notes": ["The plasma frequency is 5.49 eV along c, 4.77 along a and 3.99 along b, with a root mean square of 4.79. On their own k-mesh, these sums have 0.45 states per eV and atom at the Fermi level.", "The resistivity times λ is 10.3 × 10⁻¹⁶ Ω m² along c, 13.7 along a and 17.4 along b, with a harmonic mean of 13.1."]}, "run_times": {"this_property": ["r²SCAN single point with band energies (6 atoms, 400 k-points, bands at 132 k-points): 17 s on 4 vCPUs (AMD EPYC).", "r²SCAN single point with band energies, 2 runs (6 atoms, 400 k-points): 9 s (bands at 315 k-points) and 14 s (bands at 320 k-points) on 16 vCPUs (AMD EPYC).", "BoltzTraP2, band interpolation and Boltzmann transport, 2 runs (6 atoms): 6 s (3 bands, 132 irreducible k-points) and 6 s (4 bands, 315 irreducible k-points) on 4 vCPUs (AMD EPYC).", "Together these used 8.1 vCPU-minutes."]}}